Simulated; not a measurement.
{"molecule": "TaF5(thf)", "what": "How pentafluoro(tetrahydrofuran)tantalum ionises, takes up an electron and breaks into ions, in the gas", "formula": "C4H8F5OTa", "ligands": {"thf": "tetrahydrofuran"}, "about": "Each species is calculated as one molecule in vacuum, in its lowest form found. Molecules are chosen to fill series, and some have never been made.", "series": ["The ions of TaF5L (L neutral), in the gas", "Ions by the loss of F from TaF5L (L neutral), in the gas", "Ions by the loss of L from TaF5L (L neutral), in the gas"], "method": {"program": "PySCF 2.15.1, with density fitting. Our own code converges most of its orbitals, by direct minimisation, moves the atoms, and does some of its sums in a faster order.", "structures": "Relaxed in ωB97X-D3(BJ) and def2-TZVP (def2-SVP on C and H past 12 atoms), with core potentials beyond Kr, and with diffuse s and p functions for an anion. Differences of its forces gave the harmonic vibrations. Hirshfeld's charges and spins rest on spherical, spin-restricted Hartree–Fock atoms in their ground configurations, with fractional fillings.", "search": "A neutral's shapes, conformers and spins were searched with the learned potential OrbMol-v2, and then with DFT. Each ion was relaxed in its likely spins, first in def2-SVP, from the neutral's structure, from forms that the potential proposed and, with up to 8 atoms, from stretched and bent ones. It's the lowest form that any start reached, even if its bonds changed. Other isomers weren't searched for, and may lie lower. For TaF5(thf)⁺, a low form with other bonds that the search had passed over was then tried in ωB97M-V. Whatever its spin, such a further form is given only if, with the shared terms, it's over 0.05 eV below the first in ωB97M-V, and below it in another functional too.", "energies": "Differences of single points on those structures, with all electrons and scalar relativity (X2C), in x2c-TZVPPall with diffuse s, p and d functions (on H, x2c-TZVPall with a diffuse s). Each electronic state is the lowest found in ωB97X-D3(BJ), and the other methods start from it. Open shells are unrestricted, and so is a singlet where that was found to lower it. The main method is ωB97M-V, whose VV10 term is added after convergence, and B2GP-PLYP is a double hybrid. Each species has the spin that is lowest in ωB97M-V, unless all three other functionals put another lower. PBE0, and r²SCAN more so, tend to spread a hole or an extra electron too widely, which makes such ions too stable. An anion counts only if it holds its electron, in ωB97M-V and at its own structure, since the energy of one that doesn't depends on the basis.", "shared_terms": "Every method's value includes the same spin–orbit shift, from two-component X2C with Boettger's screening, in a split-valence basis, with 30% exact and 70% non-collinear Slater exchange, whose spin part is scaled where a transition metal's spin would otherwise change. In tests that scaling itself lowered a state by up to 0.14 eV (2% of an ionisation energy), and which states had it isn't recorded. The shift can also miss much of a degenerate level's lowering, which matters most in small radicals of heavy metals. Adiabatic values and thresholds are for 0 K, with the same unscaled zero-point energies. Vertical ones have none. An affinity is positive where the anion lies below the neutral.", "neutrals_whose_search_was_refined_in_PBE0-D3(BJ)_in_dft": ["TaF5(thf)", "TaF5", "THF"]}, "checks_against_measurements": ["On 24 measured vertical ionisation energies of transition metals' compounds (d⁰ and d¹⁰ halides and oxides, metallocenes and two carbonyls), ωB97M-V is off by a mean of 0.22 eV (2.3%), which passes the limit of 5% that was set beforehand, as do its trends. It had no case like this one, so this counts as unchecked.", "On 23 measured adiabatic ionisation energies of transition metals' compounds (small oxides, carbonyls, Cp compounds and three monofluorides), ωB97M-V is off by a mean of 0.22 eV (2.9%), which passes the limit of 5% that was set beforehand, as do its trends. It had no case like this one, so this counts as unchecked.", "On 36 measured adiabatic electron affinities of transition metals' compounds (mostly oxides and carbonyls, with only two halides), ωB97M-V is off by a mean of 0.20 eV (9.8%), which passes the limit of 12% that was set beforehand, as do its trends. It had no case like this one, so this counts as unchecked.", "On 14 measured vertical detachment energies (two thirds of them of metal halides' closed-shell anions), ωB97M-V is off by a mean of 0.13 eV (2.7%), but that is too few to judge. It gave no value for 1 more. Its mean signed error is -2.0%, and its largest is 0.22 eV. Its differences between related molecules are 17% off, and 5 of the 5 that are clearly not zero have the right sign. The other methods' mean errors are PBE0-D3(BJ) 11.1% on 14, r²SCAN-D4 15.0% on 14, B2GP-PLYP-D3(BJ) 5.4% on 14, CCSD(T) 1.2% on 14.", "On 16 measured thresholds of dissociative ionisation (of halomethanes, three hydrides and three carbonyls), ωB97M-V is off by a mean of 0.25 eV (2.1%), which passes the limit of 3% that was set beforehand, as do its trends. It had no case like this one, so this counts as unchecked.", "Vertical affinities and the other thresholds have no check of their own."], "check_of_the_search": "120 of these molecules, of up to 25 atoms, were drawn at random and calculated again from other starts, with twice the search. Of 63 main-group ones, 59 kept their ionisation energies and adiabatic affinity within 0.05 eV (about 0.5% of an ionisation energy), and in 1 a value changed by over 0.2 eV or only one search found the ion. Of 57 with a transition metal, 54 kept their ionisation energies and adiabatic affinity within 0.05 eV (about 0.5% of an ionisation energy), and in none a value changed by over 0.2 eV or only one search found the ion.", "check_in_a_second_code": "Psi4 1.11 repeated ωB97M-V's single points for 56 small molecules drawn at random, from its own first guess and with no search for the electronic state. Of 99 adiabatic ionisation energies and affinities, 88 agree within 0.02 eV (about 0.2% of an ionisation energy, or 1% of an affinity), and 9 differ by over 0.1 eV. In 8 of those Psi4's total energies are the higher, as they would be if it stopped in a higher state. The median difference is 0.3 meV. ", "ionisation": {"vertical_ionisation_energy": {"eV": {"ωB97M-V": 11.38, "PBE0-D3(BJ)": 11.15, "r²SCAN-D4": 10.86, "B2GP-PLYP-D3(BJ)": 11.5}, "agreement": "They agree on its sign, and span 0.64 eV (6% of ωB97M-V's).", "of_which_eV": {"spin–orbit": 0.0}}, "adiabatic_ionisation_energy": {"the_ion_is": "loosely held pieces", "eV": {"ωB97M-V": 10.23, "PBE0-D3(BJ)": 9.94, "r²SCAN-D4": 9.86, "B2GP-PLYP-D3(BJ)": 10.38}, "agreement": "They agree on its sign, and span 0.52 eV (5% of ωB97M-V's).", "of_which_eV": {"zero-point": -0.13, "spin–orbit": -0.01}}, "the_ion's_relaxation_from_the_neutral's_structure_in_ωB97M-V_eV": -1.01, "the_orbital_that_is_emptied_in_ωB97M-V": {"percent_on": {"O 2p": 58, "H 1s": 22, "C 2p": 15}, "rms_radius_Å": 1.6, "without_that_electron_it_is_a": "doublet"}, "notes": ["TaF5(thf)⁺ has 1 stretched or broken Ta–O bond (4.36 Å). Without the long bond, its pieces are TaF5 (Hirshfeld charge +0.08) and C4H8O (Hirshfeld charge +0.92).", "A spectrum is unlikely to show the adiabatic value, since that form is so unlike the neutral, and a barrier may lie between them.", "In the search's def2-SVP, the lowest form with the neutral's bonds is a doublet 0.1 eV higher, which may not be a minimum."]}, "attachment": {"adiabatic_electron_affinity": {"eV": {"ωB97M-V": 0.43, "PBE0-D3(BJ)": 0.25, "r²SCAN-D4": 0.1, "B2GP-PLYP-D3(BJ)": 0.27}, "agreement": "They agree on its sign, and span 0.33 eV (77% of ωB97M-V's).", "of_which_eV": {"zero-point": 0.06, "spin–orbit": 0.04}}, "anion's_vertical_detachment_energy": {"eV": {"ωB97M-V": 1.35, "PBE0-D3(BJ)": 1.21, "r²SCAN-D4": 1.01, "B2GP-PLYP-D3(BJ)": 1.17}, "agreement": "They agree on its sign, and span 0.34 eV (25% of ωB97M-V's).", "of_which_eV": {"spin–orbit": 0.07}}, "the_extra_electron's_orbital_in_the_relaxed_anion_in_ωB97M-V": {"percent_on": {"Ta 5d": 73, "F 2p": 18, "beyond the free atoms' filled and partly filled shells": 10}, "rms_radius_Å": 1.4, "without_that_electron_it_is_a": "singlet"}, "notes": ["At the neutral's structure, TaF5(thf)⁻ isn't bound in these calculations, so no vertical affinity is given.", "With its dipole of 6.7 D in ωB97M-V, the neutral probably does hold an electron at its own structure, in a diffuse orbital, by up to a few tenths of an eV."]}, "breaking": {"a_threshold_is": "The least energy that an electron has to bring, for two parts at rest in their lowest forms. An ion can appear later than that, since no barrier or rate of breaking is calculated, and attachment happens only at the molecule's resonances, which aren't calculated either. A negative threshold means that the step gives out energy. To break a bond into neutrals or an ion pair, an electron usually has to excite the molecule first, which can take several eV more than the energy given. Only the breaks that are listed were calculated, and another, such as one within a ligand or the loss of H2 or HX, may need less.", "breaks": [{"parts": [{"species": "TaF4(thf)", "name": "tetrafluoro(tetrahydrofuran)tantalum", "spins": {"TaF4(thf)": "doublet", "TaF4(thf)⁺": "singlet", "TaF4(thf)⁻": "singlet"}, "in_ωB97M-V_eV": {"adiabatic ionisation energy": 6.04, "adiabatic electron affinity, to TaF4(thf)⁻ (as loosely held pieces)": 1.3}, "notes": ["TaF4(thf)⁻ has 1 stretched or broken Ta–O bond (5.50 Å). Without the long bond, its pieces are TaF4 (Hirshfeld charge -0.87) and C4H8O (Hirshfeld charge -0.13).", "In the search's def2-SVP, the lowest form with the neutral's bonds is a triplet 0.8 eV higher, which may not be a minimum."]}, {"species": "F", "name": "fluorine atom", "spins": {"F": "doublet", "F⁺": "triplet", "F⁻": "singlet"}, "in_ωB97M-V_eV": {"adiabatic ionisation energy": 17.43, "adiabatic electron affinity": 3.34}}], "thresholds": [{"bond dissociation energy at 0 K": "TaF5(thf) → TaF4(thf) + F", "eV": {"ωB97M-V": 6.32, "PBE0-D3(BJ)": 6.2, "r²SCAN-D4": 6.46, "B2GP-PLYP-D3(BJ)": 6.4}, "agreement": "They agree on its sign, and span 0.26 eV (4% of ωB97M-V's).", "of_which_eV": {"zero-point": -0.09, "spin–orbit": -0.02}}, {"dissociative ionisation": "e⁻ + TaF5(thf) → TaF4(thf)⁺ + F + 2 e⁻", "eV": {"ωB97M-V": 12.36, "PBE0-D3(BJ)": 12.16, "r²SCAN-D4": 12.31, "B2GP-PLYP-D3(BJ)": 12.32}, "agreement": "They agree on its sign, and span 0.20 eV (2% of ωB97M-V's).", "of_which_eV": {"zero-point": -0.05, "spin–orbit": -0.03}, "dissociation_energy_of_TaF5(thf)⁺_into_these_in_ωB97M-V_eV": 2.13}, {"dissociative ionisation": "e⁻ + TaF5(thf) → TaF4(thf) + F⁺ + 2 e⁻", "eV": {"ωB97M-V": 23.75, "PBE0-D3(BJ)": 23.63, "r²SCAN-D4": 23.98, "B2GP-PLYP-D3(BJ)": 23.77}, "agreement": "They agree on its sign, and span 0.35 eV (1% of ωB97M-V's).", "of_which_eV": {"zero-point": -0.09, "spin–orbit": -0.01}, "dissociation_energy_of_TaF5(thf)⁺_into_these_in_ωB97M-V_eV": 13.52}, {"dissociative attachment": "e⁻ + TaF5(thf) → TaF4(thf)⁻ (as loosely held pieces) + F", "eV": {"ωB97M-V": 5.02, "PBE0-D3(BJ)": 5.05, "r²SCAN-D4": 5.39, "B2GP-PLYP-D3(BJ)": 5.19}, "agreement": "They agree on its sign, and span 0.37 eV (7% of ωB97M-V's).", "of_which_eV": {"zero-point": -0.14, "spin–orbit": -0.01}, "dissociation_energy_of_TaF5(thf)⁻_into_these_in_ωB97M-V_eV": 5.45}, {"dissociative attachment": "e⁻ + TaF5(thf) → TaF4(thf) + F⁻", "eV": {"ωB97M-V": 2.99, "PBE0-D3(BJ)": 2.98, "r²SCAN-D4": 3.17, "B2GP-PLYP-D3(BJ)": 3.05}, "agreement": "They agree on its sign, and span 0.19 eV (6% of ωB97M-V's).", "of_which_eV": {"zero-point": -0.09, "spin–orbit": -0.01}, "dissociation_energy_of_TaF5(thf)⁻_into_these_in_ωB97M-V_eV": 3.42}, {"ion pair": "e⁻ + TaF5(thf) → TaF4(thf)⁺ + F⁻ + e⁻", "eV": {"ωB97M-V": 9.02, "PBE0-D3(BJ)": 8.94, "r²SCAN-D4": 9.02, "B2GP-PLYP-D3(BJ)": 8.97}, "agreement": "They agree on its sign, and span 0.08 eV (1% of ωB97M-V's).", "of_which_eV": {"zero-point": -0.05, "spin–orbit": -0.02}}]}, {"parts": [{"species": "TaF5", "name": "tantalum pentafluoride", "spins": {"TaF5": "singlet", "TaF5⁺": "doublet", "TaF5⁻": "doublet"}, "in_ωB97M-V_eV": {"adiabatic ionisation energy": 13.36, "adiabatic electron affinity": 1.2}}, {"species": "THF", "name": "tetrahydrofuran", "spins": {"THF": "singlet", "THF⁺": "doublet"}, "in_ωB97M-V_eV": {"adiabatic ionisation energy": 9.22}, "notes": ["No form of THF⁻ was found that holds its electron and lies less than 1 eV above THF, in ωB97X-D3(BJ) and without zero-point energy."]}], "thresholds": [{"bond dissociation energy at 0 K": "TaF5(thf) → TaF5 + THF", "eV": {"ωB97M-V": 1.33, "PBE0-D3(BJ)": 1.2, "r²SCAN-D4": 1.26, "B2GP-PLYP-D3(BJ)": 1.4}, "agreement": "They agree on its sign, and span 0.20 eV (15% of ωB97M-V's).", "of_which_eV": {"zero-point": -0.07, "spin–orbit": -0.02}}, {"dissociative ionisation": "e⁻ + TaF5(thf) → TaF5⁺ + THF + 2 e⁻", "eV": {"ωB97M-V": 14.69, "PBE0-D3(BJ)": 14.47, "r²SCAN-D4": 14.58, "B2GP-PLYP-D3(BJ)": 14.78}, "agreement": "They agree on its sign, and span 0.31 eV (2% of ωB97M-V's).", "of_which_eV": {"zero-point": -0.1, "spin–orbit": -0.05}, "dissociation_energy_of_TaF5(thf)⁺_into_these_in_ωB97M-V_eV": 4.46}, {"dissociative ionisation": "e⁻ + TaF5(thf) → TaF5 + THF⁺ + 2 e⁻", "eV": {"ωB97M-V": 10.56, "PBE0-D3(BJ)": 10.26, "r²SCAN-D4": 10.17, "B2GP-PLYP-D3(BJ)": 10.72}, "agreement": "They agree on its sign, and span 0.55 eV (5% of ωB97M-V's).", "of_which_eV": {"zero-point": -0.16, "spin–orbit": -0.02}, "dissociation_energy_of_TaF5(thf)⁺_into_these_in_ωB97M-V_eV": 0.32}, {"dissociative attachment": "e⁻ + TaF5(thf) → TaF5⁻ + THF", "eV": {"ωB97M-V": 0.14, "PBE0-D3(BJ)": 0.1, "r²SCAN-D4": 0.22, "B2GP-PLYP-D3(BJ)": 0.29}, "agreement": "They agree on its sign, and span 0.19 eV (136% of ωB97M-V's).", "of_which_eV": {"zero-point": -0.12, "spin–orbit": 0.0}, "dissociation_energy_of_TaF5(thf)⁻_into_these_in_ωB97M-V_eV": 0.57}, {"ion pair": "e⁻ + TaF5(thf) → TaF5⁻ + THF⁺ + e⁻", "eV": {"ωB97M-V": 9.36, "PBE0-D3(BJ)": 9.15, "r²SCAN-D4": 9.14, "B2GP-PLYP-D3(BJ)": 9.62}, "agreement": "They agree on its sign, and span 0.48 eV (5% of ωB97M-V's).", "of_which_eV": {"zero-point": -0.21, "spin–orbit": 0.0}}]}], "notes": ["In ωB97M-V the lowest dissociative ionisation here is e⁻ + TaF5(thf) → TaF5 + THF⁺ + 2 e⁻, at 10.56 eV. It's the lowest in the other methods too.", "In ωB97M-V the lowest dissociative attachment here is e⁻ + TaF5(thf) → TaF5⁻ + THF, at 0.14 eV. It's the lowest in the other methods too."]}, "structures": [{"species": "TaF5(thf)", "spin": "singlet", "in_ωB97X-D3(BJ)": {"parts": [{"part": "Ta", "count": 1, "Hirshfeld_charge_e": 0.87}, {"part": "F", "count": 4, "distances_Å": {"Ta–F": 1.891}, "Hirshfeld_charge_e": -0.24}, {"part": "F", "count": 1, "distances_Å": {"Ta–F": 1.856}, "Hirshfeld_charge_e": -0.2}, {"part": "thf", "count": 1, "distances_Å": {"Ta–O": 2.187}, "Hirshfeld_charge_e": 0.32}], "angles_degrees": {"F–Ta–F": [88, 90, 97, 98, 164, 166], "F–Ta–O": [82, 83, 180]}, "zero_point_energy_eV": 3.582, "atoms_Å": "Ta 0.000 0.000 0.000; F 0.015 -0.900 1.663; F -0.524 0.975 -1.533; F -0.671 -1.583 -0.791; F 0.239 1.647 0.901; F 1.780 -0.267 -0.454; C -4.119 1.363 1.085; C -4.345 -0.151 1.033; C -2.935 -0.703 1.174; O -2.098 0.305 0.536; C -2.838 1.535 0.282; H -4.950 1.942 0.657; H -3.967 1.696 2.124; H -5.010 -0.518 1.829; H -4.777 -0.444 0.063; H -2.758 -1.655 0.656; H -2.608 -0.788 2.221; H -3.014 1.596 -0.802; H -2.203 2.372 0.599"}}, {"species": "TaF5(thf)⁺", "spin": "doublet", "⟨S²⟩_in_ωB97M-V": 0.75, "starts_relaxed": {"by the learned potential": 20, "by DFT": 3}, "in_ωB97X-D3(BJ)": {"parts": [{"part": "Ta", "count": 1, "Hirshfeld_charge_e": 1.06, "Hirshfeld_spin": 0.0}, {"part": "F", "count": 2, "distances_Å": {"Ta–F": 1.838}, "Hirshfeld_charge_e": -0.17, "Hirshfeld_spin": 0.0}, {"part": "F", "count": 1, "distances_Å": {"Ta–F": 1.852}, "Hirshfeld_charge_e": -0.19, "Hirshfeld_spin": 0.0}, {"part": "F", "count": 1, "distances_Å": {"Ta–F": 1.864}, "Hirshfeld_charge_e": -0.2, "Hirshfeld_spin": 0.0}, {"part": "F", "count": 1, "distances_Å": {"Ta–F": 1.928}, "Hirshfeld_charge_e": -0.25, "Hirshfeld_spin": 0.0}, {"part": "thf", "count": 1, "distances_Å": {"Ta–O": 4.363}, "Hirshfeld_charge_e": 0.92, "Hirshfeld_spin": 1.0}], "angles_degrees": {"F–Ta–F": [84, 89, 90, 93, 94, 118, 121, 175], "F–Ta–O": [29, 61, 87, 116, 146]}, "zero_point_energy_eV": 3.45, "atoms_Å": "Ta 0.000 0.000 0.000; F -1.711 0.165 -0.650; F 0.744 -0.138 -1.690; F 0.577 -1.666 0.515; F 1.034 1.512 0.340; F -0.679 0.293 1.780; C -0.809 1.516 5.254; C 0.517 1.640 4.490; C 0.206 2.712 3.459; O -1.202 2.669 3.235; C -1.836 1.808 4.171; H -0.960 0.523 5.699; H -0.890 2.267 6.057; H 1.360 1.926 5.133; H 0.772 0.700 3.978; H 0.679 2.661 2.461; H 0.361 3.757 3.820; H -2.075 0.918 3.537; H -2.800 2.276 4.432"}}, {"species": "TaF5(thf)⁻", "spin": "doublet", "⟨S²⟩_in_ωB97M-V": 0.75, "starts_relaxed": {"by the learned potential": 20, "by DFT": 3}, "in_ωB97X-D3(BJ)": {"parts": [{"part": "Ta", "count": 1, "Hirshfeld_charge_e": 0.55, "Hirshfeld_spin": 0.8}, {"part": "F", "count": 1, "distances_Å": {"Ta–F": 1.95}, "Hirshfeld_charge_e": -0.28, "Hirshfeld_spin": 0.0}, {"part": "F", "count": 1, "distances_Å": {"Ta–F": 1.956}, "Hirshfeld_charge_e": -0.33, "Hirshfeld_spin": 0.05}, {"part": "F", "count": 2, "distances_Å": {"Ta–F": 2.019}, "Hirshfeld_charge_e": -0.35, "Hirshfeld_spin": 0.06}, {"part": "F", "count": 1, "distances_Å": {"Ta–F": 1.925}, "Hirshfeld_charge_e": -0.3, "Hirshfeld_spin": 0.0}, {"part": "thf", "count": 1, "distances_Å": {"Ta–O": 2.292}, "Hirshfeld_charge_e": 0.08, "Hirshfeld_spin": 0.04}], "angles_degrees": {"F–Ta–F": [88, 89, 91, 92, 93, 98, 99, 163, 174], "F–Ta–O": [80, 82, 86, 88, 178]}, "zero_point_energy_eV": 3.521, "atoms_Å": "Ta 0.000 0.000 0.000; F -0.855 -0.249 -1.735; F -0.634 -1.640 0.856; F -1.642 1.022 0.579; F 1.650 -0.887 -0.734; F 1.014 0.744 1.457; C 0.147 2.118 -3.356; C -0.912 2.804 -2.462; C -0.184 3.010 -1.136; O 0.721 1.898 -1.064; C 1.277 1.738 -2.381; H 0.522 2.789 -4.145; H -0.271 1.220 -3.830; H -1.284 3.752 -2.881; H -1.762 2.129 -2.297; H -0.832 2.960 -0.252; H 0.414 3.942 -1.128; H 1.624 0.701 -2.454; H 2.139 2.425 -2.466"}}], "run_times": ["ωB97X-D3(BJ) relaxations of a neutral species, with its vibrations, and its single points in four functionals and with spin–orbit coupling, and its ions at that structure, its Hartree–Fock orbitals and its dipole in small fields, in PySCF, 2 runs (18 to 19 atoms): 1,144 to 1,152 s each on 16 vCPUs (AMD EPYC, Intel Xeon).", "search over the ions' shapes, conformers and spins, with the learned potential OrbMol-v2, 4 runs (6 to 19 atoms): 24 to 152 s each on 4 vCPUs (AMD EPYC).", "ωB97X-D3(BJ) relaxations of a cation, with its vibrations, and its single points in four functionals and with spin–orbit coupling, in PySCF, 2 runs (18 to 19 atoms): 733 to 1,606 s each on 16 vCPUs (AMD EPYC).", "ωB97X-D3(BJ) relaxations of an anion, with its vibrations, and its single points in four functionals and with spin–orbit coupling, in PySCF, 2 runs (18 to 19 atoms): 1,918 to 2,826 s each on 16 vCPUs (AMD EPYC).", "ωB97X-D3(BJ) relaxations of a cation, with a single point in ωB97M-V, in PySCF (19 atoms): 297 s on 8 vCPUs (AMD EPYC).", "search over shapes, conformers and spins, with the learned potential OrbMol-v2 (18 atoms): 59 s on 4 vCPUs (AMD EPYC).", "ωB97X-D3(BJ) relaxations of a neutral species, with its vibrations, and its single points in four functionals and with spin–orbit coupling, and its ions at that structure, its Hartree–Fock orbitals and its dipole in small fields, in PySCF, 2 runs (1 to 13 atoms): 14 to 278 s each on 4 vCPUs (AMD EPYC).", "ωB97X-D3(BJ) relaxations of a cation, with its vibrations, and its single points in four functionals and with spin–orbit coupling, in PySCF, 2 runs (1 to 13 atoms): 10 to 252 s each on 4 vCPUs (AMD EPYC).", "ωB97X-D3(BJ) relaxations of an anion, with its vibrations, and its single points in four functionals and with spin–orbit coupling, in PySCF (1 atoms): 13 s on 4 vCPUs (AMD EPYC).", "ωB97X-D3(BJ) relaxations of a neutral species, with its vibrations, and its single points in four functionals and with spin–orbit coupling, and its ions at that structure, its Hartree–Fock orbitals and its dipole in small fields, in PySCF (6 atoms): 746 s on 8 vCPUs (AMD EPYC).", "ωB97X-D3(BJ) relaxations of a cation, with its vibrations, and its single points in four functionals and with spin–orbit coupling, in PySCF (6 atoms): 692 s on 8 vCPUs (AMD EPYC).", "ωB97X-D3(BJ) relaxations of an anion, with its vibrations, and its single points in four functionals and with spin–orbit coupling, in PySCF (6 atoms): 844 s on 8 vCPUs (AMD EPYC).", "ωB97X-D3(BJ) relaxations of an anion, in PySCF (13 atoms): 40 s on 4 vCPUs (Intel Xeon)."]}